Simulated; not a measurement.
{"formula": "CsTl2FeF6", "space_group": "P2_1/c", "property": "relaxed structure and formation energy", "method": {"name": "r²SCAN+U (U = 2.5 eV on Fe)", "program": "our DFT code", "known_error": "On oxides and halides with a U in our tests, it missed measured formation enthalpies by 0.03 eV per atom and volumes by 1% on average. Its competing phases and elements may have used any of our builds. Put on one zero, their energies agreed within 0.13 meV per atom in nine of ten, but about one magnetic run in fifty ended in another state."}, "notes": ["A learned potential took the relaxation's first steps, and DFT finished it. No distortion of lower symmetry was looked for, except any that an order of spins or orbitals brings, so the crystal may be unstable against one.", "The values with spin–orbit coupling rest on a further run, with no atom moved and the spins started along c. All the others leave it out. In our tests on six compounds, our DFT code and VASP differed by 0.01 eV per atom on average in the coupling's effect on the formation energy.", "The hull is built from a list of measured and predicted phases of these elements, in the same method. Most of those were relaxed by a learned potential and then loosely by DFT, which in a few left the potential's cell as it was.", "The energies of the metals with a U, and of O₂, F₂ and Cl₂, each have a shift that is fitted to measured formation enthalpies.", "In our tests on fluorides of Cr and Co, the method favoured the metal's higher valence by about 0.2 eV per metal atom, which bears on the energy above the hull.", "A label such as F1 counts that element's sites, in the structure's order.", "The formation energy is relative to bcc Cs, hcp Tl, Fe's fitted energy and F₂'s fitted energy.", "Our list of phases has no other structure of this formula, so none was compared.", "In our tests on five chlorides and bromides, the gap in r²SCAN with a U was up to 1.5 eV too narrow. We have tested no fluoride, whose gap may be several eV too narrow.", "r²SCAN+U can choose the wrong magnetic order, or give one to a crystal that really has none."], "caution": "Some of these results are doubtful; see the notes after them.", "values": {"formation_energy_eV_per_atom": -2.463, "energy_above_hull_meV_per_atom": 24, "band_gap_eV": 3.4, "gap_is_direct": true, "least_direct_gap_eV": 3.4, "density_g_per_cm3": 5.98, "volume_Å3_per_atom": 19.75, "magnetic_order": "antiferromagnetic", "kind_of_order_is_decided_in_this_method": false, "net_moment_μB_per_formula_unit": 0.0, "formation_energy_with_spin_orbit_eV_per_atom": -2.425, "band_gap_with_spin_orbit_eV": 3.37, "dimensions_of_bonding": 3, "is_polar": false, "nearest_neighbours_Å": {"Fe–F": 1.95, "Tl–F": 2.65, "Cs–F": 2.91}, "neighbours": {"Cs": "6 F (2 at 2.91, 2 at 2.98 and 2 at 3.06 Å)", "Tl": "6 F at 2.65 to 2.96 Å [1 more F at 3.52 Å]", "Fe": "6 F (4 at 1.95 and 2 at 1.96 Å) [FeF₆ octahedron]", "F1": "1 Fe at 1.96 Å, 2 Tl at 2.65 and 2.70 Å and 1 Cs at 2.91 Å", "F2": "1 Fe at 1.95 Å, 2 Tl at 2.68 and 2.96 Å and 1 Cs at 3.06 Å", "F3": "1 Fe at 1.95 Å, 2 Tl at 2.78 and 2.81 Å and 1 Cs at 2.98 Å"}, "shortest_distances_of_other_pairs_Å": {"Tl–Fe": 3.61, "Cs–Tl": 3.88}, "lowest_mixture_of_other_formulas": [{"formula": "Tl3FeF6", "space_group": "R-3", "share_of_atoms": 0.5, "formation_energy_eV_per_atom": -2.249, "structure_is_from": "our own calculations"}, {"formula": "Cs2TlFeF6", "space_group": "Fm-3m", "share_of_atoms": 0.5, "formation_energy_eV_per_atom": -2.726, "structure_is_from": "the Materials Project"}], "energy_above_that_mixture_meV_per_atom": 24}, "structure": {"cell": {"a": 5.995, "b": 7.135, "c": 11.059, "beta": 123.4}, "sites": [["Cs", "2a", 0, 0, 0], ["Tl", "4e", 0.2196, 0.0307, 0.7296], ["Fe", "2d", 0.5, 0, 0.5], ["F", "4e", 0.213, 0.1351, 0.4981], ["F", "4e", 0.2521, 0.7085, 0.9077], ["F", "4e", 0.3835, 0.1002, 0.3101]], "relaxed_in": "r²SCAN+U (U = 2.5 eV on Fe)", "before_relaxation": {"source": "a calculated one from the Alexandria database", "space_group": "P2_1/c", "cell": {"a": 6.22, "b": 7.17, "c": 11.132, "beta": 123.83}, "sites": [["Cs", "2a", 0, 0, 0], ["Tl", "4e", 0.2216, 0.0299, 0.7296], ["Fe", "2d", 0.5, 0, 0.5], ["F", "4e", 0.2168, 0.1401, 0.4918], ["F", "4e", 0.2563, 0.7096, 0.9048], ["F", "4e", 0.397, 0.0994, 0.3098]]}}, "notes_on_the_results": {"notes": ["The lowest orders that were compared lie within 1 meV per magnetic atom of each other, so in this method the crystal would order only below about 10 K, if at all, unless other pairs of spins couple more strongly.", "Through its 6 F, Tl shares edges with 1 Tl and 2 Fe, and corners with 4 Tl (Tl–F–Tl 109 to 116°) and 2 Fe. Through its 6 F, Fe shares edges with 4 Tl, and corners with 4 Tl. That count leaves out Cs.", "The magnetic order is undecided, since the lowest states are too close to rank with confidence.", "Occupations of the d shells' natural orbitals, out of 1 for each spin, with U = 2.5 eV on Fe: Fe, majority 1.00 × 2, 0.99 × 3 and minority 0.21, 0.20, 0.08 × 3.", "The band gap is direct, at the zone-boundary point k = (0, 0.5, 0). The conduction bands are as low at Γ, to within 0.01 eV. Here k is in the reciprocal axes of the conventional cell."]}, "run_times": {"relaxation_and_ground_state": ["The learned potential PET-OMat, first guess at the structure, which DFT may not use (20 atoms): 8 s on 4 vCPUs (Intel Xeon).", "Our DFT code, r²SCAN+U single point, 7 runs (20 atoms, 24 k-points): from 28 s (light settings) to 42 s (spin-polarised) on 4 vCPUs (Intel Xeon), summing to 4.1 min.", "Our DFT code, r²SCAN+U single point, 9 runs (spin-polarised): from 9 s (40 atoms, 12 k-points, light settings) to 38 s (20 atoms, 96 k-points) on 16 vCPUs (Intel Xeon), summing to 2.9 min.", "Our DFT code, r²SCAN+U relaxation (20 atoms, 24 k-points, spin-polarised, 6 steps): 22 s on 16 vCPUs (Intel Xeon).", "Our DFT code, r²SCAN+U single point with band energies, 3 runs (20 atoms, spin-polarised): from 18 s (24 k-points, bands at 12 k-points) to 80 s (96 k-points, bands at 119 k-points) on 16 vCPUs (Intel Xeon), summing to 2.5 min.", "Our DFT code, r²SCAN+U+SOC single point with band energies (20 atoms, 24 k-points, bands at 12 k-points): 32 s on 16 vCPUs (Intel Xeon).", "Together these used 2.0 vCPU-hours."]}}